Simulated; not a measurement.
{"material": "Ia-3 La₂O₃(110) on Fm-3m Al(110)", "what": "A dielectric film's permittivity, and the inverse capacitance of its ideal interface, calculated in r²SCAN+rVV10", "check_against_measurements": "The interface capacitance from this method failed its check against measurements, so it is only an ideal, abrupt interface's and shouldn't be taken for a real device's. On six measured capacitors it did worse than guessing, being about 60 m²/F too low for two of amorphous Al₂O₃, for which sapphire stood in, and from 7 too low to 9 too high for the others. The permittivities were far better than guessing, but also missed the bars that were set beforehand: the static one through a few crystals with soft modes, and the electronic one narrowly.", "cell": {"method": "Both lattices are from r²SCAN+rVV10 in VASP, and the electrode is strained to fit the film. This is the pair's smallest fit, whose faces needn't be those that would grow. The learned potential PET-MAD, with D3's dispersion, relaxed 32 placings and chose the endings and how the two lie. r²SCAN+rVV10 in our DFT code then relaxed the stack to 0.01 eV/Å, within any symmetry that it nearly had, and with the electrode's last 3 Å held where that potential left it. The DFT runs have no spin. It wasn't searched for unstable modes, and nothing tests whether the two would react.", "film": {"bulk_lattice_lengths_A": [11.335, 11.335, 11.335], "atoms": 140, "thickness_between_outer_atoms_A": 26.3, "plane_at_the_interface_before_relaxing": "4 O and 3 La"}, "electrode": {"bulk_lattice_lengths_A": [3.978, 3.978, 3.978], "atoms": 56, "thickness_between_outer_atoms_A": 8.5, "plane_at_the_interface_before_relaxing": "8 Al", "strain_in_the_plane": "+0.8% and +0.8%"}, "shortest_distance_across": "1.80 Å, from the electrode's Al to the film's O"}, "with_frozen_ions": {"method": "r²SCAN+rVV10, with electrons and then holes drawn in by a charged sheet over the film. The ions are frozen.", "program": "our DFT code", "no_value": "The gate changed the filling of the film's own levels by more than our limit, which is 2% of the added carriers, with both electrons and holes. That says nothing of a real stack's leakage, since this functional's gaps are too narrow and the levels may belong to the film's cut faces."}, "bulk_crystal": {"method": "The dielectric response of the film's bulk crystal in r²SCAN+rVV10, along the film's normal, at 0 K and in a fixed cell", "program": "our DFT code", "known_error": "Against measurements, the electronic value was 5% too high on average (41 crystals). The static one was a median of 5% off (43), but up to 60% too high where a mode is soft, and over three times too high in rutile.", "pressure_at_this_lattice_GPa": 0.3, "static_permittivity": 16.6, "electronic_permittivity": 4.03}, "structure": {"about": "As relaxed above. The first 140 atoms are the film's.", "cell_in_the_plane_A": [[9.816, 0.0], [-3.272, 9.255]], "symbols": "La O O O La La O O O La O La O O La La O O La O La O O O La La O O O La O La O O La La O O La O La O O O La La O O O La O La O O La La O O La O La O O O La La O O O La O La O O La La O O La O La O O O La La O O O La O La O O La La O O La O La O O O La La O O O La O La O O La La O O La O La O O O La La O O O La O La O O La La O O La O Al Al Al Al Al Al Al Al Al Al Al Al Al Al Al Al Al Al Al Al Al Al Al Al Al Al Al Al Al Al Al Al Al Al Al Al Al Al Al Al Al Al Al Al Al Al Al Al Al Al Al Al Al Al Al Al", "positions_A": "8.45 1.00 42.44; 2.63 3.96 42.32; -0.92 5.60 42.40; 0.96 0.92 42.26; -1.81 7.84 42.24; 4.76 3.23 42.21; 0.42 8.15 41.93; 5.50 8.12 42.05; 6.15 1.38 42.10; 1.37 5.94 42.04; 5.76 4.59 40.69; 1.52 2.49 40.67; 8.82 2.29 40.57; 2.74 7.08 40.40; 1.73 9.27 40.42; 8.19 4.66 40.38; 3.92 2.23 40.31; -2.23 7.01 40.10; 5.09 6.85 40.11; 0.78 4.78 40.07; 5.14 3.36 38.53; 0.61 8.14 38.46; 1.11 1.39 38.50; 6.05 1.07 38.38; 8.42 1.46 38.34; 1.85 6.10 38.33; 5.53 8.35 38.25; 7.46 3.77 38.18; 4.20 5.55 38.16; -1.77 8.29 38.12; 0.93 4.66 36.62; 4.77 0.17 36.57; 4.10 2.58 36.53; 7.38 6.70 36.42; 1.68 2.36 36.35; 4.95 6.98 36.33; 2.53 7.27 36.23; 9.08 2.13 36.12; -1.41 4.54 36.11; 2.41 0.06 36.02; 1.86 5.69 34.55; 5.69 8.39 34.47; 5.69 0.93 34.45; 4.36 5.62 34.38; 4.76 3.24 34.32; -1.78 7.88 34.33; 7.14 3.66 34.25; 2.27 3.35 34.17; -0.51 5.84 34.16; 8.04 1.33 34.10; -0.74 9.23 32.61; 4.77 7.11 32.55; 2.27 6.94 32.52; -0.51 2.49 32.40; -1.60 4.67 32.32; 4.95 0.04 32.32; 7.14 6.85 32.22; 4.35 2.40 32.09; 1.86 2.22 32.09; 7.37 0.11 32.01; -1.41 8.01 30.54; 7.14 3.50 30.46; 4.36 5.99 30.44; -0.51 5.68 30.37; 1.86 6.09 30.31; 8.40 1.46 30.32; 2.27 3.71 30.23; 0.94 8.40 30.16; 0.93 0.94 30.15; 4.76 3.64 30.08; 4.20 9.29 28.60; 8.04 4.80 28.54; -2.44 7.21 28.50; 4.10 2.06 28.38; 4.95 6.98 28.31; 1.67 2.35 28.31; -0.74 2.65 28.21; 2.53 6.75 28.08; 1.86 9.16 28.08; 5.69 4.68 27.99; 8.40 1.06 26.53; 2.41 3.76 26.45; -0.85 5.56 26.43; 1.08 0.99 26.37; -1.79 7.87 26.29; 4.76 3.25 26.30; 0.59 8.28 26.22; 5.54 7.97 26.15; 6.03 1.21 26.13; 1.49 5.96 26.07; 5.80 4.60 24.58; 1.49 2.48 24.53; 8.82 2.30 24.50; 2.75 7.11 24.37; 4.94 0.04 24.30; -1.60 4.66 24.30; 3.86 2.22 24.19; -2.19 7.02 24.06; 5.13 6.84 24.07; 0.82 4.73 23.97; 5.14 3.38 22.51; 0.57 8.13 22.42; 1.09 1.32 22.44; 6.04 1.05 22.36; 8.41 1.44 22.29; 1.85 6.09 22.28; 5.54 8.33 22.21; 7.49 3.76 22.15; 4.19 5.56 22.13; -1.80 8.24 22.03; 0.93 4.67 20.57; 4.75 0.18 20.52; 4.12 2.59 20.47; 7.35 6.68 20.33; 1.69 2.36 20.34; 4.93 6.96 20.29; 2.51 7.29 20.14; 9.09 2.09 20.06; -1.41 4.51 20.08; 2.42 0.06 19.89; 1.83 5.67 18.46; 5.68 8.30 18.39; 5.66 0.92 18.42; 4.31 5.58 18.41; 4.78 3.26 18.20; -1.80 7.86 18.22; 7.17 3.59 18.25; 2.24 3.35 18.20; -0.54 5.84 18.14; 7.98 1.23 18.05; -0.91 9.16 16.27; 4.81 6.96 16.54; 2.32 6.83 16.33; -0.76 2.27 16.21; -1.60 4.62 16.37; 1.56 9.13 16.45; 7.18 6.79 16.18; 4.11 2.18 16.17; 1.67 2.20 16.31; 3.96 9.18 16.12; 5.64 4.48 6.00; 3.19 4.48 7.30; 2.37 6.80 8.77; 3.20 4.49 10.15; 2.35 6.81 11.55; 3.22 4.49 13.02; 2.26 6.65 14.49; 0.73 4.48 6.00; 8.09 4.48 7.30; 7.28 6.80 8.77; 8.10 4.49 10.15; 7.26 6.82 11.52; 8.09 4.51 13.01; 7.23 6.85 14.34; 4.00 2.17 6.00; 1.55 2.17 7.30; 0.74 4.49 8.77; 1.56 2.17 10.14; 0.75 4.49 11.49; 1.63 2.10 13.02; 0.78 4.45 14.17; 4.00 9.11 6.00; 1.55 9.11 7.30; 4.01 2.17 8.77; 1.56 9.11 10.15; 4.04 2.15 11.51; 1.55 9.09 13.12; 4.15 2.25 14.35; 8.91 2.17 6.00; 6.46 2.17 7.30; 5.64 4.49 8.77; 6.47 2.18 10.13; 5.64 4.50 11.53; 6.50 2.20 13.01; 5.64 4.52 14.31; -0.91 9.11 6.00; 6.46 9.11 7.30; 8.92 2.17 8.77; 6.46 9.11 10.13; 8.94 2.17 11.51; 6.47 9.14 13.06; 8.93 2.18 14.36; 2.37 6.79 6.00; -0.09 6.79 7.30; -0.90 9.11 8.77; -0.08 6.80 10.14; -0.89 9.10 11.52; -0.10 6.81 13.08; -0.94 9.02 14.41; 7.27 6.79 6.00; 4.82 6.79 7.30; 4.01 9.11 8.77; 4.82 6.81 10.15; 4.00 9.12 11.51; 4.75 6.85 13.09; 4.02 9.21 14.31"}, "run_times": ["structure search with the learned potential PET-MAD and D3 (196 atoms): 260 s on 16 vCPUs (Intel Xeon).", "r²SCAN+rVV10 relaxation of the stack in our DFT code (196 atoms): 891 s on 32 vCPUs (AMD EPYC).", "r²SCAN+rVV10 gating of the stack with frozen ions in our DFT code, 2 runs (196 atoms): 1,220 to 1,286 s each on 32 vCPUs (AMD EPYC).", "r²SCAN+rVV10 dielectric response of the bulk crystal in our DFT code (40 atoms): 202 s on 32 vCPUs (AMD EPYC)."]}